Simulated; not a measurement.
{"formula": "Sr8RhPdAu2", "space_group": "P2/m", "property": "Bader charges", "method": {"name": "r²SCAN, with Bader's analysis of the density", "program": "our DFT code", "known_error": "In our tests on over 100 crystals, our DFT code's and VASP's mean charges of an element differed by 0.01 e in the median, and by about 0.3 e at most, in perchlorates, where our DFT code's match a calculation with all the electrons."}, "notes": ["A Bader charge is not an oxidation state: in a salt it's usually smaller, and in an alloy it also counts how the atoms share the space.", "Our own script averages the atoms' charges, and gives any maximum of the density on a bond between two like atoms of a non-metal or metalloid to those atoms.", "Electrons between the atoms, as in an electride, count as an atom's unless the density has a maximum there.", "The values leave out spin–orbit coupling."], "structure": {"cell": {"a": 7.203, "b": 9.003, "c": 7.295, "beta": 90.19}, "sites": [["Sr", "2m", 0.254, 0, 0.6827], ["Sr", "2n", 0.2624, 0.5, 0.6766], ["Sr", "4o", 0.2227, 0.2428, 0.1659], ["Rh", "1a", 0, 0, 0], ["Pd", "1b", 0, 0.5, 0], ["Au", "2l", 0.5, 0.2476, 0.5]], "relaxed_in": "r²SCAN", "starting_structure": "a calculated one from the Alexandria database"}, "values": {"mean_charges_e": {"Sr": 1.14, "Rh": -2.68, "Pd": -2.25, "Au": -2.1}, "mean_basin_volumes_Å3": {"Sr": 29.3, "Rh": 61.2, "Pd": 57.5, "Au": 60.1}}, "ground_state": {"method": "r²SCAN", "program": "our DFT code", "energy_above_hull_meV_per_atom": 16, "magnetic_order": "none"}, "run_times": {"this_property": ["Our DFT code, r²SCAN single point with Bader charges (12 atoms, 200 k-points): 31 s on 16 vCPUs (AMD EPYC)."]}}